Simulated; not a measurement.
{"formula": "TiNiSb", "space_group": "F-43m", "property": "relaxed structure and ground state", "method": {"name": "RPBE", "program": "dft", "in_general": "The crystal is relaxed with density functional theory in a plane-wave PAW code, using RPBE, a GGA functional, with spin. DFT starts from a learned potential's guess (PET-MAD or PET-OMat) where that lies near the starting structure, and from the starting structure too where the guess goes far. A few collinear magnetic orders are tried wherever a moment survives, and the relaxation keeps the starting symmetry unless such an order lowers it. All this is at 0 K, for perfectly ordered crystals, without zero-point energy, spin–orbit coupling, a Hubbard U or long-range dispersion forces."}, "values": {"volume_Å3_per_atom": 18.0, "density_g_per_cm3": 7.02, "formation_energy_eV_per_atom": -0.468, "band_gap_eV": 0.0, "magnetic_order": "none"}, "structure": {"cell": {"a": 6}, "sites": [["Ti", "4a", 0, 0, 0], ["Ni", "4c", 0.25, 0.25, 0.25], ["Sb", "4b", 0.5, 0.5, 0.5]], "relaxed_in": "RPBE", "starting_structure": "a measured one from the Crystallography Open Database", "before_relaxation": {"space_group": "F-43m", "cell": {"a": 5.878}, "sites": [["Ti", "4a", 0, 0, 0], ["Ni", "4c", 0.25, 0.25, 0.25], ["Sb", "4b", 0.5, 0.5, 0.5]]}}, "measured": ["Measured at an unlisted temperature: a = 5.878 Å (Acta Physica Polonica, A 44, 147, 1973; COD 1539550). The relaxed volume is 6.4% larger."], "notes_on_the_results": {"notes": ["Relaxed TiNiSb: space group F-43m, 3 atoms in the primitive cell, 18.00 Å³ per atom, 7.02 g/cm³", "Neighbours: Ti has 4 Ni at 2.60 Å and 6 Sb at 3.00 Å. Ni has 4 Ti at 2.60 Å and 4 Sb at 2.60 Å. Sb has 4 Ni at 2.60 Å and 6 Ti at 3.00 Å.", "Formation energy: −0.468 eV per atom, from hcp Ti (space group P6_3/mmc), ferromagnetic fcc Ni (space group Fm-3m) and rhombohedral Sb (space group R-3m).", "Magnetism: no moments. No lower state came from starting with parallel or opposed spins.", "Band gap (RPBE): none, so it is a metal. The density of states at the Fermi level, averaged over about 0.1 eV, is 1.13 per eV per atom."]}, "run_times": {"this_calculation": ["RPBE single point, 12 runs: from 2 s (3 atoms, 9×9×9 k-mesh, light settings) to 1.7 min (6 atoms, 432 k-points, spin-polarised, light settings) on 4 vCPUs, summing to 4.3 min.", "RPBE relaxation, 2 runs (3 atoms): 13 s (9×9×9 k-mesh, 5 steps) and 15 s (16×16×16 k-mesh, 2 steps) on 4 vCPUs (Intel Xeon).", "RPBE single point with band energies (3 atoms, 9×9×9 k-mesh, bands at 145 k-points): 5 s on 4 vCPUs (AMD EPYC).", "Together these used 20 vCPU-minutes."]}}